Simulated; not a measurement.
{"formula": "LaRh2", "space_group": "Fd-3m", "property": "relaxed structure and ground state", "method": {"name": "r²SCAN", "program": "dft", "in_general": "The crystal is relaxed with density functional theory in a plane-wave PAW code, using r²SCAN, a meta-GGA functional, with spin. DFT starts from a learned potential's guess (PET-MAD or PET-OMat) where that lies near the starting structure, and from the starting structure too where the guess goes far. A few collinear magnetic orders are tried wherever a moment survives, and the relaxation keeps the starting symmetry unless such an order lowers it. All this is at 0 K, for perfectly ordered crystals, without zero-point energy, spin–orbit coupling, a Hubbard U or long-range dispersion forces."}, "structure": {"origin_choice": 2, "cell": {"a": 7.651}, "sites": [["La", "8a", 0.125, 0.125, 0.125], ["Rh", "16d", 0.5, 0.5, 0.5]], "relaxed_in": "r²SCAN", "starting_structure": "a measured one from the Crystallography Open Database", "before_relaxation": {"space_group": "Fd-3m", "origin_choice": 2, "cell": {"a": 7.628}, "sites": [["La", "8a", 0.125, 0.125, 0.125], ["Rh", "16d", 0.5, 0.5, 0.5]]}}, "values": {"volume_Å3_per_atom": 18.66, "density_g_per_cm3": 10.22, "formation_energy_eV_per_atom": -0.731, "cohesive_energy_eV_per_atom": 5.67, "band_gap_eV": 0.0, "magnetic_order": "none"}, "measured": ["Measured at an unlisted temperature: a = 7.628 Å (Transactions of the Metallurgical Society of AIME 245, 1561, 1969; COD 1539384). The relaxed volume is 0.9% larger."], "notes_on_the_results": {"notes": ["Relaxed LaRh₂: space group Fd-3m, 6 atoms in the primitive cell, 18.66 Å³ per atom, 10.22 g/cm³", "Neighbours: La has 12 Rh at 3.17 Å and 4 La at 3.31 Å. Rh has 6 Rh at 2.71 Å and 6 La at 3.17 Å [icosahedron].", "Formation energy: −0.731 eV per atom, from double hcp La (space group P6_3/mmc) and fcc Rh (space group Fm-3m).", "Cohesive energy: 5.67 eV per atom, from free atoms. The elements' own are La 3.93, Rh 5.44. The calculated values leave out spin–orbit coupling, which lowers the cohesive energy of this crystal by 0.15 eV per atom, to 5.52. That estimate has only the changes in the elements' own cohesive energies.", "Magnetism: no moments. No lower state came from starting with parallel spins.", "Band gap (r²SCAN): none, so it is a metal. The density of states at the Fermi level, averaged over about 0.1 eV, is 0.41 per eV per atom."]}, "run_times": {"this_calculation": ["The learned potential PET-MAD, first guess at the structure, which DFT may not use (6 atoms): 12 s on 4 vCPUs (AMD EPYC).", "r²SCAN single point, 5 runs (6 atoms): from 4 s (7×7×7 k-mesh, light settings) to 7 s (7×7×7 k-mesh, spin-polarised, light settings) on 4 vCPUs (AMD EPYC), summing to 27 s.", "r²SCAN relaxation (6 atoms, 7×7×7 k-mesh, 5 steps): 10 s on 4 vCPUs (AMD EPYC).", "r²SCAN single point with band energies (6 atoms, 432 k-points, bands at 72 k-points): 7 s on 4 vCPUs (AMD EPYC).", "Together these used 3.7 vCPU-minutes."]}}